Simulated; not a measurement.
{"formula": "Ca4RhGe", "space_group": "C2/c", "property": "Bader charges", "method": {"name": "r²SCAN, with Bader's analysis of the density", "program": "our DFT code", "known_error": "In our tests on over 100 crystals, our DFT code's and VASP's mean charges of an element differed by 0.01 e in the median, and by about 0.3 e at most, in perchlorates, where our DFT code's match a calculation with all the electrons."}, "notes": ["A Bader charge is not an oxidation state: in a salt it's usually smaller, and in an alloy it also counts how the atoms share the space.", "Our own script averages the atoms' charges, and gives any maximum of the density on a bond between two like atoms of a non-metal or metalloid to those atoms.", "Electrons between the atoms, as in an electride, count as an atom's unless the density has a maximum there."], "caution": "The crystal's structure or ground state is in some doubt; see the notes after the results.", "values": {"mean_charges_e": {"Ca": 1.22, "Rh": -2.29, "Ge": -2.6}, "mean_basin_volumes_Å3": {"Ca": 18.1, "Rh": 42.4, "Ge": 54.8}}, "structure": {"cell": {"a": 9.203, "b": 13.566, "c": 6.383, "beta": 121.66}, "sites": [["Ca", "8f", 0.1223, 0.1751, 0.0855], ["Ca", "8f", 0.2066, 0.4427, 0.279], ["Rh", "4e", 0, 0.0037, 0.25], ["Ge", "4e", 0, 0.6368, 0.25]], "relaxed_in": "r²SCAN", "starting_structure": "a calculated one from the Alexandria database"}, "ground_state": {"method": "r²SCAN", "program": "our DFT code", "energy_above_hull_meV_per_atom": 48, "magnetic_order": "ferromagnetic", "kind_of_order_is_decided_in_this_method": false}, "notes_on_the_results": {"notes": ["The remaining notes are on the crystal's structure and ground state.", "The magnetic order is undecided, since no order with opposed spins was tried. DFT often gives a metal weak moments that the real one lacks, so this one's may not be real."]}, "run_times": {"this_property": ["Our DFT code, r²SCAN single point with Bader charges (12 atoms, 288 k-points, spin-polarised): 1.7 min on 16 vCPUs (AMD EPYC)."]}}